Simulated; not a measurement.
{"step": "Ir(cod)(Cp)* → Ir(cyclo[CCHCHCHCH])(cod)* + H*", "covered_by": "NH*, 14 in the cell, or 7.7 a nm²", "abbreviations": {"cod": "1,5-cyclooctadiene, C8H12", "Cp": "cyclopentadienyl, C5H5"}, "face": "Ir(211)", "about": "Part of a network of reactions for the thermal atomic layer deposition of Ir on itself. The slab was cut from the crystal at rev-vdW-DF2's lattice (a = 3.859 Å), and is 8.5 Å thick, with its lowest 50% of atoms held. It has (111) terraces three atoms wide, between (100) steps. In rev-vdW-DF2's tests of this slab with Cl, CO and an adatom, a finer k-mesh than the energies' moved an energy of adsorption by up to 0.008 eV (0.4%), a wider cell (where the site was the same) by 0.009 eV (0.5%), and more held layers by 0.02 eV (1.2%), where the percentages are of those energies' mean size.", "method": "Plane-wave PAW DFT in our DFT code. rev-vdW-DF2 made the structures and vibrations, from starts that learned potentials proposed, and r²SCAN+rVV10, optB88-vdW and RPBE are single points on those structures. optB88-vdW is close kin to rev-vdW-DF2, so their agreement shows little. RPBE has no dispersion, so it binds large fragments too weakly, to the slab and to each other. A star marks what is adsorbed. Energies are electronic, with no zero-point energy unless they say so. PET-MAD ran with D3 dispersion. The slab is Ir120, with its lowest 60 atoms held, in a cell of 1.82 nm² by 30 Å, with a dipole correction. Its k-mesh is 2×2 shifted for structures and 2×2 shifted for energies, which are extrapolated from a Gaussian smearing of 0.2 eV. Each energy had a search for lower electronic states. rev-vdW-DF2's also tested for a magnet, and the other methods have spin only where it found one. In a bond or a structure the slab's atoms are marked (s) and the layer's (l), and z is from the slab's highest atom under the layer alone. Atoms count as bonded within 1.22 times the sum of their covalent radii plus 0.1 Å, and hollows of different stacking aren't told apart. Wavenumbers are with the slab held still, so by the reduced mass the stretch of a bond to one of its atoms is too low, by up to about half where that atom is much the lighter. The layer is held still too, so the stretch of a heavy atom's bond to one of its light atoms can be several times too low. The layer's copies are spectators, and whatever the equation names is added to them. Every structure has that same count, which stay whole on the slab but are arranged anew, and its energy is taken against the layer alone, as its own search arranged it, which needn't be the lowest way. What is added can squeeze the spectators into the rest of a small cell, which can cost more than on a wide face at this coverage. Only a metal atom that is added, bare or in a complex, may bond to spectators, and not if one of its ligands is their like. Any other bond to one counts as another species, and so as another step. Whether such a layer would form, or last at a process's temperature, isn't tested here. Each reactant and product is at its lowest found, in a cell of its own with the whole layer. But Ir(cod)(Cp)* was sought by landing the free molecule, so a lower form may lie behind a barrier. A path may pass through such a form, and the values still count from the given one.", "the_layer_alone_in_rev-vdW-DF2": {"copies_by_their_bonds": {"N to 2 Ir": 7, "N to 3 Ir": 7}}, "search": "The learned potential PET-MAD began 18 scans and 40 guesses with the bonds half made, tried tops in 80 further arrangements of the spectators, and refined the lowest. A further search put DFT's top on the clean face among the spectators. DFT tried only the lowest few paths, and a lower one may exist. Moves between sites, of the spectators too, are taken to be faster than the step.", "known_errors": ["Against 15 barriers of small molecules on Ru, Rh, Ir and NiAl, derived from measurements (three are those of functionals that match molecular beams, one of them RPBE), the mean absolute error was 0.41 eV (46% of the mean size) in rev-vdW-DF2, 0.50 (55%) in r²SCAN+rVV10, 0.35 (39%) in optB88-vdW and 0.16 (18%) in RPBE. On average rev-vdW-DF2 put the 7 from the gas 0.56 eV (77%) too low, the 5 splittings on the surface 0.29 eV (31%) too low and the 3 recombinations 0.28 eV (22%) too high. In rev-vdW-DF2, 29 differences between them of over 0.2 eV (0.87 on average) were 58% off, and 86% had the right sign. So rev-vdW-DF2 missed our pass mark (0.2 eV and 25%, with differences under 50% off and 85% right in sign). RPBE met it. Trends between faces are barely tested. No measured case had a halogen, a precursor or a large ligand, or was on Mo or a silicide.", "In all 26 whole reactions that were checked against tabulated enthalpies (of metal halides, carbonyls and RuO₄), all four methods put the way from the gaseous precursor to the film too far uphill, by a mean 1.6 to 1.9 eV a molecule (47% to 57% of the mean size). Their spread doesn't show this error, and how it's shared among the steps is unknown.", "That check is of clean faces. Among spectators only two values were checked, water's binding among O on Ru and CO's barrier to burning among O on Rh (with 0.44 of a layer, against the measured 0.5), and the mean absolute error was 0.18 eV (20% of the mean size) in rev-vdW-DF2, 0.33 (37%) in r²SCAN+rVV10, 0.18 (21%) in optB88-vdW and 0.27 (30%) in RPBE. These are too few for a pass.", "A lower arrangement may exist. A fragment that is no step's reactant has seldom had such a start.", "Of 161 random states and tops on covered faces, a search twice as long from another seed found one lower by over 0.1 eV for 29 (18%), by 1.12 eV at most, and only a higher one for 25. It found one for 1 of the 2 that had none.", "In 14 random cases with no spin in the narrower cells, VASP's r²SCAN+rVV10 gave the saddles' heights over their two ends within 0.008 eV of this program's on average (1.0% of their mean size), and 0.04 eV at worst."], "outcome": "The top is a saddle that was converged on DFT's forces, with a negative curvature along its mode. DFT relaxations from its two sides gave the structures before and after it. Those could stop at 0.05 eV/Å, so either may be a shelf and no true minimum.", "top_above_the_reactants_eV": {"covered": {"rev-vdW-DF2": 0.86, "r²SCAN+rVV10": 1.15, "optB88-vdW": 0.75, "RPBE": -0.72, "range": "1.87 eV, 215% of their mean size (0.40 eV without RPBE)"}, "clean": {"rev-vdW-DF2": 0.65, "r²SCAN+rVV10": 0.66, "optB88-vdW": 0.72, "RPBE": 0.61}}, "top_above_the_free_molecule_eV": {"covered": {"rev-vdW-DF2": -0.19, "r²SCAN+rVV10": -0.56, "optB88-vdW": -0.25, "RPBE": 1.77, "range": "2.33 eV, 336% of their mean size (0.37 eV without RPBE)", "signs": "differ, but only by RPBE's"}, "clean": {"rev-vdW-DF2": -3.59, "r²SCAN+rVV10": -4.28, "optB88-vdW": -3.33, "RPBE": -0.24}}, "rise_of_the_top_from_the_clean_face_eV": {"rev-vdW-DF2": 3.4, "r²SCAN+rVV10": 3.72, "optB88-vdW": 3.07, "RPBE": 2.01, "range": "1.71 eV, 56% of their mean size (0.65 eV without RPBE)", "signs": "agree"}, "rates": {"about": "By transition-state theory, at kT/h over the highest in free energy of the top and the two sides, with no tunnelling, diffusion or count of equivalent paths. Where two fragments meet, a constant is per site, and is to be multiplied by both coverages. The adsorbate's atoms vibrate harmonically on a rigid slab, with imaginary modes and those under 50 cm⁻¹ raised to that, which understates the entropy of what is loosely bound. They leave out the layer's own vibrations and the entropy of its arrangements. The products apart have no energy here, so no rise to them is counted.", "°C": [200, 300, 400], "forward": {"rev-vdW-DF2_zero_point_change_to_the_top_eV": -0.1, "rev-vdW-DF2_prefactor_over_the_top_at_300_°C_per_s": "5.0e+13", "log10_rate_constant_per_s": {"rev-vdW-DF2": [5.5, 7.0, 8.0], "r²SCAN+rVV10": [2.5, 4.5, 5.9], "optB88-vdW": [6.7, 7.9, 8.8], "RPBE": [13.0, 13.1, 13.1], "range": [10.5, 8.6, 7.2], "range_without_RPBE": [4.2, 3.4, 2.9]}}, "from_the_gas": {"about": "Of an ideal gas that is trapped at every collision, and then either leaves or takes this step, on 15 sites a nm². It assumes a free way to where the path begins, which may be a ready hole in the layer, so the real chance may be orders of magnitude lower.", "collisions_per_site_and_s_at_10_Pa": [4200.0, 3800.0, 3500.0], "log10_chance_per_collision_if_the_way_in_is_free": {"rev-vdW-DF2": [-3.4, -3.8, -4.0], "r²SCAN+rVV10": [-0.1, -0.6, -1.2], "optB88-vdW": [-2.8, -3.2, -3.5], "RPBE": [-33.7, -28.8, -25.3], "range": [33.6, 28.2, 24.1], "range_without_RPBE": [3.3, 3.2, 2.8]}}}, "in_rev-vdW-DF2": {"apart": {"Ir(cod)(Cp)*": "Ir to 3 Ir; C to 1 Ir (×4)"}, "along_the_path": {"before": {"eV_against_the_top_on_the_structures_mesh": -0.23, "parting_C24–H25_Å": 1.18, "bonded": "C to 1 Ir"}, "top": {"eV_against_the_top_on_the_structures_mesh": 0.0, "parting_C24–H25_Å": 1.22, "bonded": "C to 2 Ir; H to 1 Ir"}, "after": {"eV_against_the_top_on_the_structures_mesh": -0.99, "parting_C24–H25_Å": 2.49, "bonded": "C to 2 Ir; H to 2 Ir; C to 1 Ir"}}, "at_the_top": {"bonds_to_the_slab_Å": {"C24–Ir(s)": [2.29, 2.45], "H25–Ir(s)": [1.82]}, "own_bonds_Å": {"Ir1–C2": 2.12, "Ir1–C4": 2.12, "C2–C4": 1.44, "C4–C6": 1.53, "C6–C9": 1.54, "Ir1–C12": 2.12, "C9–C12": 1.52, "Ir1–C14": 2.12, "C12–C14": 1.44, "C14–C16": 1.53, "C2–C19": 1.52, "C16–C19": 1.54, "Ir1–C22": 2.24, "Ir1–C24": 2.38, "C22–C24": 1.47, "C24–H25": 1.22, "Ir1–C26": 2.23, "C24–C26": 1.48, "Ir1–C28": 2.28, "C26–C28": 1.43, "Ir1–C30": 2.29, "C22–C30": 1.43, "C28–C30": 1.43}, "bader_charge_e": 0.05, "bader_charges_e": {"Ir1": 0.53, "C2": -0.09, "C4": -0.11, "C6": 0.05, "C9": 0.05, "C12": -0.09, "C14": -0.09, "C16": 0.05, "C19": 0.06, "C22": -0.11, "C24": -0.17, "C26": -0.12, "C28": -0.08, "C30": -0.09}, "work_function_eV": {"the_layer_alone": 3.64, "with_it": 3.19}, "wavenumbers_cm-1": "39i 29 36 53 55 62 90 118 168 172 185 262 263 290 300 319 325 394 412 478 495 502 537 556 601 684 694 761 764 774 790 797 805 822 829 840 860 868 882 885 892 938 958 966 983 988 991 1011 1037 1059 1062 1072 1135 1137 1153 1164 1189 1212 1220 1246 1261 1277 1281 1309 1313 1338 1349 1359 1372 1385 1396 1413 1429 1433 1441 1466 1742 2889 2893 2936 2946 2950 2955 2968 2974 2980 2984 2992 3013 3078 3116 3127 3139", "to_the_nearest_spectators_Å": ["H5–H(l) 2.09", "H8–H(l) 2.22", "H8–H(l) 2.41"], "structure_Å": "Ir1 0.00 0.00 3.63; C2 2.03 0.30 4.18; H3 2.39 1.26 3.80; C4 1.94 -0.79 3.25; H5 2.19 -0.59 2.20; C6 2.14 -2.24 3.68; H7 2.80 -2.29 4.56; H8 2.67 -2.78 2.87; C9 0.79 -2.93 3.96; H10 0.90 -3.77 4.66; H11 0.41 -3.36 3.01; C12 -0.25 -1.93 4.45; H13 -1.28 -2.29 4.34; C14 -0.02 -0.98 5.51; H15 -0.90 -0.68 6.09; C16 1.30 -0.91 6.29; H17 1.76 -1.91 6.33; H18 1.09 -0.64 7.33; C19 2.27 0.12 5.67; H20 3.32 -0.16 5.87; H21 2.11 1.09 6.15; C22 -2.07 0.36 2.86; H23 -2.90 -0.33 3.00; C24 -1.25 0.43 1.65; H25 -0.70 -0.60 1.30; C26 -0.24 1.47 1.96; H27 0.58 1.74 1.30; C28 -0.64 2.14 3.16; H29 -0.16 3.03 3.58; C30 -1.76 1.47 3.71; H31 -2.28 1.73 4.63; Ir(s) -2.21 1.47 -0.15; Ir(s) -1.62 -1.19 -0.15; H(l) 3.19 1.20 1.84; H(l) 1.65 -3.33 0.98; H(l) 4.35 -4.20 1.88"}}, "notes": ["The two faces' tops are bound in unlike ways, so their difference includes a change of path.", "Where a top lies below the reactants or the products, the barrier is only the rise to the higher of those.", "In RPBE the reactant lies above the free molecule at this structure, so barriers and rates from that state mean little there."], "doubts": ["The barrier to getting through the layer from the gas has no estimate here, and may be what limits this step.", "Some of these results are doubtful; see the notes after them."], "notes_on_the_results": {"doubts": ["Ir(cod)(Cp)* has a ring that lies on the surface, and holds its Ir by only one carbon, so it's well on the way to splitting.", "Ir(cod)(Cp)* on the clean face has a ring that lies on the slab, and holds its Ir by only one carbon, so it's well on the way to splitting."]}, "run_times": ["a search for a fragment's layers with the learned potential PET-MAD (200 atoms): 4,865 s on 16 vCPUs (AMD EPYC).", "anneals by molecular dynamics, and relaxations with a learned potential, and not DFT (148 atoms): 34 s on one shared H100.", "relaxations with a learned potential, and not DFT (148 atoms): 1 s on one shared H100.", "rev-vdW-DF2 relaxation of a slab in our DFT code, 4 runs (148 atoms): 391 to 1,111 s each on 16 vCPUs (AMD EPYC, Intel Xeon).", "rev-vdW-DF2 single point on a slab in our DFT code, with a search for lower electronic states, 4 runs (148 to 179 atoms): 142 to 1,138 s each on 16 vCPUs (Intel Xeon).", "a search for a fragment's poses with the learned potential PET-MAD (151 atoms): 768 s on 16 vCPUs (AMD EPYC).", "a search for a step's saddles with the learned potential PET-MAD, 3 runs (151 to 179 atoms): 1,842 to 4,621 s each on 16 vCPUs (AMD EPYC, Intel Xeon).", "a search for a fragment's poses among spectators with the learned potential PET-MAD (179 atoms): 1,226 s on 16 vCPUs (AMD EPYC).", "rev-vdW-DF2 search for a saddle and its ends in our DFT code, with the learned potential PET-MAD choosing the steps (179 atoms): 4,044 s on 16 vCPUs (AMD EPYC).", "r²SCAN+rVV10 single point on a slab in our DFT code, with a search for lower electronic states, 2 runs (148 to 179 atoms): 290 to 540 s each on 16 vCPUs (AMD EPYC, Intel Xeon).", "optB88-vdW single point on a slab in our DFT code, with a search for lower electronic states, 2 runs (148 to 179 atoms): 159 to 180 s each on 16 vCPUs (Intel Xeon).", "RPBE single point on a slab in our DFT code, with a search for lower electronic states, 2 runs (148 to 179 atoms): 100 to 105 s each on 16 vCPUs (AMD EPYC, Intel Xeon).", "rev-vdW-DF2 force constants of an adsorbate by finite differences in our DFT code, 6 runs (179 atoms): 1,524 to 2,239 s each on 16 vCPUs (AMD EPYC)."]}